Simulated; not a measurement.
{"series": "The ions of TiCp₄₋ₙClₙ, in the gas", "what_changes": "the number of Cp ligands that Cl replaces, n", "about": "These values are gathered from the members' own records, and the series may have further members that aren't given here. A pair of members is compared in the methods that have both. The methods disagree on it if two put it in opposite orders, each by more than any stated margin, and it's otherwise too close to tell if one is within that margin. Signs are counted likewise. A percentage is null where the mean size is within the margin. Agreement between methods doesn't show that they're right.", "quantities": [{"quantity": "the vertical ionisation energy, in eV", "methods_and_checks": ["Single points in PySCF, in a triple-zeta basis with diffuse functions (quadruple zeta for CCSD(T)), on ωB97X-D3(BJ) structures, with a shared spin–orbit shift and, unless the value is vertical, zero-point energy. A member may never have been made. The check that follows covers only the members that are marked as within it. On 24 measured vertical ionisation energies of transition metals' compounds (d⁰ and d¹⁰ halides and oxides, metallocenes and two carbonyls), ωB97M-V is off by a mean of 0.22 eV (2.3%), which passes the limit of 5% that was set beforehand, as do its trends."], "members": [{"member": "TiCp2Cl2", "ωB97M-V": 8.5, "PBE0-D3(BJ)": 8.18, "r²SCAN-D4": 8.0, "B2GP-PLYP-D3(BJ)": 8.37}, {"member": "TiCpCl3", "ωB97M-V": 9.76, "PBE0-D3(BJ)": 9.52, "r²SCAN-D4": 9.32, "B2GP-PLYP-D3(BJ)": 9.69}, {"member": "TiCl4", "note": "It's within the check.", "ωB97M-V": 11.83, "PBE0-D3(BJ)": 11.47, "r²SCAN-D4": 11.17, "B2GP-PLYP-D3(BJ)": 11.67, "CCSD(T)": 11.81}], "agreement": {"margin": 0.05, "all methods": {"on_each_member's_sign": {"agree": 3, "disagree": 0}, "on_each_pair's_order": {"agree": 3, "disagree": 0}}, "PBE0-D3(BJ) against ωB97M-V": {"on_each_member's_sign": {"agree": 3, "disagree": 0}, "on_each_pair's_order": {"agree": 3, "disagree": 0}, "mean_difference": -0.307, "mean_absolute_difference_as_percent_of_the_mean_size": 3.1, "mean_absolute_difference_in_changes_between_members_as_percent_of_their_mean_size": 3.6}, "r²SCAN-D4 against ωB97M-V": {"on_each_member's_sign": {"agree": 3, "disagree": 0}, "on_each_pair's_order": {"agree": 3, "disagree": 0}, "mean_difference": -0.533, "mean_absolute_difference_as_percent_of_the_mean_size": 5.3, "mean_absolute_difference_in_changes_between_members_as_percent_of_their_mean_size": 6.6}, "B2GP-PLYP-D3(BJ) against ωB97M-V": {"on_each_member's_sign": {"agree": 3, "disagree": 0}, "on_each_pair's_order": {"agree": 3, "disagree": 0}, "mean_difference": -0.12, "mean_absolute_difference_as_percent_of_the_mean_size": 1.2, "mean_absolute_difference_in_changes_between_members_as_percent_of_their_mean_size": 2.7}}}, {"quantity": "the adiabatic ionisation energy, in eV", "methods_and_checks": ["Single points in PySCF, in a triple-zeta basis with diffuse functions (quadruple zeta for CCSD(T)), on ωB97X-D3(BJ) structures, with a shared spin–orbit shift and, unless the value is vertical, zero-point energy. A member may never have been made. Each ion has the lowest form that any start reached. Other isomers weren't searched for, and may lie lower. The check that follows covers only the members that are marked as within it. On 23 measured adiabatic ionisation energies of transition metals' compounds (small oxides, carbonyls, Cp compounds and three monofluorides), ωB97M-V is off by a mean of 0.22 eV (2.9%), which passes the limit of 5% that was set beforehand, as do its trends."], "members": [{"member": "TiCp2Cl2", "ωB97M-V": 8.24, "PBE0-D3(BJ)": 7.97, "r²SCAN-D4": 7.82, "B2GP-PLYP-D3(BJ)": 8.18}, {"member": "TiCpCl3", "ωB97M-V": 9.33, "PBE0-D3(BJ)": 9.18, "r²SCAN-D4": 9.04, "B2GP-PLYP-D3(BJ)": 9.31}, {"member": "TiCl4", "ωB97M-V": 11.32, "PBE0-D3(BJ)": 11.15, "r²SCAN-D4": 11.11, "B2GP-PLYP-D3(BJ)": 11.29, "CCSD(T)": 11.39}], "agreement": {"margin": 0.05, "all methods": {"on_each_member's_sign": {"agree": 3, "disagree": 0}, "on_each_pair's_order": {"agree": 3, "disagree": 0}}, "PBE0-D3(BJ) against ωB97M-V": {"on_each_member's_sign": {"agree": 3, "disagree": 0}, "on_each_pair's_order": {"agree": 3, "disagree": 0}, "mean_difference": -0.197, "mean_absolute_difference_as_percent_of_the_mean_size": 2.0, "mean_absolute_difference_in_changes_between_members_as_percent_of_their_mean_size": 3.9}, "r²SCAN-D4 against ωB97M-V": {"on_each_member's_sign": {"agree": 3, "disagree": 0}, "on_each_pair's_order": {"agree": 3, "disagree": 0}, "mean_difference": -0.307, "mean_absolute_difference_as_percent_of_the_mean_size": 3.2, "mean_absolute_difference_in_changes_between_members_as_percent_of_their_mean_size": 6.8}, "B2GP-PLYP-D3(BJ) against ωB97M-V": {"on_each_member's_sign": {"agree": 3, "disagree": 0}, "on_each_pair's_order": {"agree": 3, "disagree": 0}, "mean_difference": -0.0367, "mean_absolute_difference_as_percent_of_the_mean_size": 0.4, "mean_absolute_difference_in_changes_between_members_as_percent_of_their_mean_size": 1.3}}}, {"quantity": "the adiabatic electron affinity, in eV", "methods_and_checks": ["Single points in PySCF, in a triple-zeta basis with diffuse functions (quadruple zeta for CCSD(T)), on ωB97X-D3(BJ) structures, with a shared spin–orbit shift and, unless the value is vertical, zero-point energy. A member may never have been made. Each ion has the lowest form that any start reached. Other isomers weren't searched for, and may lie lower. The check that follows covers only the members that are marked as within it. On 36 measured adiabatic electron affinities of transition metals' compounds (mostly oxides and carbonyls, with only two halides), ωB97M-V is off by a mean of 0.20 eV (9.8%), which passes the limit of 12% that was set beforehand, as do its trends."], "members": [{"member": "TiCp2Cl2", "ωB97M-V": 2.09, "PBE0-D3(BJ)": 1.85, "r²SCAN-D4": 1.68, "B2GP-PLYP-D3(BJ)": 1.44}, {"member": "TiCpCl3", "ωB97M-V": 2.41, "PBE0-D3(BJ)": 2.15, "r²SCAN-D4": 1.89, "B2GP-PLYP-D3(BJ)": 1.89}, {"member": "TiCl4", "note": "ωB97M-V is 0.38 eV from CCSD(T) for this value, so the main value is unsure. CCSD(T) is unsure, since its triples move it by 0.69 eV for this value.", "ωB97M-V": 3.11, "PBE0-D3(BJ)": 2.84, "r²SCAN-D4": 2.45, "B2GP-PLYP-D3(BJ)": 2.64, "CCSD(T)": 2.73}], "agreement": {"margin": 0.05, "all methods": {"on_each_member's_sign": {"agree": 3, "disagree": 0}, "on_each_pair's_order": {"agree": 3, "disagree": 0}}, "PBE0-D3(BJ) against ωB97M-V": {"on_each_member's_sign": {"agree": 3, "disagree": 0}, "on_each_pair's_order": {"agree": 3, "disagree": 0}, "mean_difference": -0.257, "mean_absolute_difference_as_percent_of_the_mean_size": 10.1, "mean_absolute_difference_in_changes_between_members_as_percent_of_their_mean_size": 2.9}, "r²SCAN-D4 against ωB97M-V": {"on_each_member's_sign": {"agree": 3, "disagree": 0}, "on_each_pair's_order": {"agree": 3, "disagree": 0}, "mean_difference": -0.53, "mean_absolute_difference_as_percent_of_the_mean_size": 20.9, "mean_absolute_difference_in_changes_between_members_as_percent_of_their_mean_size": 24.5}, "B2GP-PLYP-D3(BJ) against ωB97M-V": {"on_each_member's_sign": {"agree": 3, "disagree": 0}, "on_each_pair's_order": {"agree": 3, "disagree": 0}, "mean_difference": -0.547, "mean_absolute_difference_as_percent_of_the_mean_size": 21.6, "mean_absolute_difference_in_changes_between_members_as_percent_of_their_mean_size": 17.6}}}, {"quantity": "the peak of the total cross section for ionisation by electrons, in Å²", "methods_and_checks": ["The binary-encounter-Bethe (BEB) model, on PySCF's Hartree–Fock orbitals with its threshold moved to DFT's ionisation energy, or on G₀W₀'s levels from ωB97X-D3(BJ). Both have core potentials beyond Ne. On 1 measured peak cross section of a transition metal's compound, BEB on Hartree–Fock's levels is off by 0.30 Å² (2.0%), but that is too few to judge."], "members": [{"member": "TiCp2Cl2", "BEB on Hartree–Fock's levels": 30.3, "BEB on G₀W₀'s levels": 35.1}, {"member": "TiCpCl3", "BEB on Hartree–Fock's levels": 22.0, "BEB on G₀W₀'s levels": 25.3}, {"member": "TiCl4", "BEB on Hartree–Fock's levels": 14.7, "BEB on G₀W₀'s levels": 16.5}], "agreement": {"BEB on G₀W₀'s levels against BEB on Hartree–Fock's levels": {"on_each_member's_sign": {"agree": 3, "disagree": 0}, "on_each_pair's_order": {"agree": 3, "disagree": 0}, "mean_difference": 3.3, "mean_absolute_difference_as_percent_of_the_mean_size": 14.8, "mean_absolute_difference_in_changes_between_members_as_percent_of_their_mean_size": 19.2}}}, {"quantity": "the mean static electronic polarisability, in Å³", "methods_and_checks": ["ωB97M-V without its VV10 term, in PySCF, with all electrons in x2c-TZVPPall and diffuse functions. The polarisability is the electronic part alone, from the dipole in small static fields. The check that follows covers only the members that are marked as within it. On 16 measured polarisabilities (of hydrides, halides, three metallocenes and OsO4), ωB97M-V is off by a mean of 0.31 Å³ (3.6%), which passes the limit of 6% that was set beforehand, as do its trends."], "members": [{"member": "TiCp2Cl2", "ωB97M-V": 24.6}, {"member": "TiCpCl3", "ωB97M-V": 19.3}, {"member": "TiCl4", "ωB97M-V": 13.9}]}]}